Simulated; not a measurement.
{"material": "amorphous Si₅₄Ba₃₈Y₈ oxynitride with 44% N", "family": "silicate glasses and oxynitrides", "design": {"base": "Si", "second": "Y", "second_percent": 8, "third": "Ba", "third_percent": 38, "fourth": null, "fourth_percent": 0, "nitrogen": 44}, "nominal_atomic_percent": {"Ba": 16.56, "N": 24.83, "O": 31.6, "Si": 23.53, "Y": 3.49}, "method": "One cell of this glass, which learned potentials quenched from the melt and DFT then relaxed. One cell's values scatter about the glass's. Springs kept the hot anions from pairing. So fast a quench leaves more disorder than a real glass has, and the composition may really crystallise or unmix. VASP then calculated the cells in r²SCAN+rVV10 at one k-point, without spin. A cell counts as relaxed if no force is over 0.15 eV/Å. A learned potential proposes how the ions follow a strain or a field, and directions in which it slides are pinned. That can leave one cell's modulus a fifth too high. The moduli are Voigt's averages, an upper bound. Neighbours are counted within 1.32 times the cation's usual distance to its three nearest anions, and their means are over the cations. The mean bond length averages each kind of bond's median. The formation energy is from the elements' crystals and molecules, whose runs had their own cutoff and k-meshes, with no correction. The electrons' responses are plain r²SCAN's. The spectrum is of independent electrons on a finer mesh, with the empty bands raised by HSE06's shift. Tauc's line is fitted where α is 30,000 to 200,000 per cm, and no gap is given where it ends well below the cells' lowest transitions. The index is at 633 nm, from ε∞ in a finite field, with that spectrum's dispersion.", "check_against_measurements": {"summary": "Against measurements on dense films and bulk glasses of oxides and oxynitrides, this method's mean error, and its root-mean-square error in a change, were: density 1% low and 5% (45 cases); Young's modulus 18% low and 21% (29 cases); index 1% high and 3% (34 cases); dielectric constant κ 3% low and 37% (76 cases); Tauc gap 13% low and 23% (31 cases, and 1 with no value). Over amorphous materials of all sorts, they were 1% high and 2% for 50 bond lengths, and 1% high and 13% for 53 coordination numbers. No formation energy or thermal conductivity was compared.", "properties": {"density": {"bar": "met", "least_change_taken_as_resolved": "12%"}, "Young's modulus": {"bar": "missed, with an error in a change of 21% (23% among films), against a bar of 11% and 64% for predicting no change", "least_change_taken_as_resolved": "26%"}, "refractive index": {"bar": "missed, with an error in a change of 4.1% among films, against a bar of 3.5% and 19% for predicting no change", "least_change_taken_as_resolved": "7%"}, "dielectric constant κ": {"bar": "missed, with an error in a change of 37% (45% among films), against a bar of 15% and 90% for predicting no change", "least_change_taken_as_resolved": "45%"}, "Tauc gap": {"bar": "missed, with an error in a change of 23%, against a bar of 9% and 39% for predicting no change", "least_change_taken_as_resolved": "26%"}, "mean bond length": {"bar": "missed, with an error in a change of 2.7% among films, against a bar of 2% and 22% for predicting no change", "least_change_taken_as_resolved": "4%"}, "mean coordination number": {"bar": "missed, with an error in a change of 13% (15% among films), against a bar of 10% and 69% for predicting no change", "least_change_taken_as_resolved": "17%"}}}, "atoms_in_the_cell": {"Ba": 17, "N": 26, "O": 32, "Si": 24, "Y": 4}, "density_g_per_cm3": 4.31, "youngs_modulus_gpa": 85.862, "mean_coordination": 5.356, "mean_bond_length_angstrom": 2.328, "formation_energy_ev_per_atom": -2.326, "static_dielectric_constant": 11.757, "refractive_index": 1.9, "tauc_gap_ev": 3.607, "bulk_modulus_gpa": 65.685, "shear_modulus_gpa": 33.484, "electronic_dielectric_constant": 3.487, "hse06_gap_between_levels_at_gamma_ev": 3.004, "failures": [], "structure_from_the_learned_potential": {"cubic_cell_side_angstrom": 11.807, "positions_angstrom": {"Ba": [[10.377, 3.382, 7.934], [2.495, 4.315, 2.442], [11.031, 5.961, 4.37], [1.714, 9.813, 9.71], [7.166, 0.701, 5.436], [4.951, 0.112, 9.803], [1.251, 11.025, 2.608], [6.052, 9.211, 7.009], [2.146, 8.698, 5.572], [11.235, 1.166, 10.719], [7.093, 3.82, 10.243], [7.843, 3.795, 2.93], [10.504, 10.734, 6.853], [1.051, 2.157, 5.385], [8.04, 0.722, 0.762], [8.497, 9.11, 9.506], [4.798, 6.498, 8.953]], "N": [[2.287, 0.952, 10.454], [5.093, 3.412, 2.837], [8.288, 4.69, 6.779], [0.959, 3.136, 9.365], [2.8, 1.487, 7.654], [6.077, 7.659, 0.799], [1.146, 1.965, 1.212], [0.468, 7.145, 6.733], [3.851, 7.744, 11.173], [3.71, 3.32, 9.503], [4.147, 10.646, 3.035], [1.06, 10.897, 7.327], [6.035, 3.157, 5.556], [2.304, 5.26, 11.138], [5.162, 10.29, 0.467], [10.965, 9.544, 1.863], [9.311, 8.207, 11.618], [5.056, 5.148, 11.339], [8.401, 9.818, 1.99], [11.381, 4.772, 11.21], [10.822, 6.764, 1.827], [1.171, 7.887, 0.48], [6.733, 8.397, 4.525], [0.666, 5.867, 8.914], [10.183, 2.779, 1.184], [3.738, 2.782, 0.405]], "O": [[4.708, 1.22, 4.327], [11.265, 8.386, 9.163], [0.144, 3.62, 3.234], [5.34, 10.798, 5.408], [3.676, 10.586, 7.856], [11.306, 1.146, 3.079], [3.511, 6.462, 1.448], [8.337, 6.292, 3.597], [9.656, 0.769, 8.545], [6.619, 2.884, 0.733], [7.294, 6.97, 8.219], [8.616, 1.318, 3.394], [9.742, 10.876, 11.464], [0.709, 4.418, 6.439], [3.374, 3.385, 4.964], [2.946, 5.691, 7.191], [5.344, 0.898, 1.572], [2.803, 11.529, 5.372], [9.881, 6.394, 8.203], [8.81, 5.019, 0.328], [10.027, 10.978, 4.099], [7.588, 2.233, 7.619], [9.488, 3.084, 10.425], [0.989, 8.216, 3.342], [2.984, 0.101, 0.955], [7.314, 1.051, 9.979], [9.567, 8.501, 4.158], [7.465, 11.334, 7.804], [8.775, 7.278, 6.081], [5.859, 9.048, 9.966], [5.845, 4.293, 7.91], [10.26, 1.293, 5.536]], "Si": [[4.235, 11.488, 4.505], [3.712, 4.125, 11.009], [9.706, 9.708, 3.086], [0.886, 4.631, 10.17], [2.568, 11.624, 7.172], [0.135, 7.996, 1.954], [10.02, 3.929, 11.738], [8.046, 0.875, 8.558], [8.168, 7.605, 4.574], [5.184, 2.565, 1.391], [4.412, 11.35, 1.512], [6.957, 3.685, 6.875], [11.412, 7.073, 8.212], [11.59, 2.523, 2.063], [2.372, 2.186, 9.243], [4.827, 2.878, 4.391], [9.614, 9.616, 0.661], [2.457, 1.54, 0.251], [2.501, 6.91, 0.128], [5.249, 8.823, 11.46], [4.857, 6.536, 0.428], [10.005, 0.842, 4.017], [1.311, 5.685, 7.261], [8.444, 6.259, 7.329]], "Y": [[11.124, 6.936, 11.27], [8.559, 6.863, 1.384], [6.144, 9.218, 2.61], [3.913, 3.58, 7.174]]}}, "structure_relaxed_by_dft": {"cubic_cell_side_angstrom": 11.778, "positions_angstrom": {"Ba": [[10.345, 3.33, 7.87], [2.478, 4.313, 2.451], [11.009, 5.945, 4.379], [1.656, 9.78, 9.684], [7.137, 0.685, 5.411], [4.914, 0.05, 9.706], [1.252, 11.015, 2.645], [6.061, 9.125, 6.952], [2.162, 8.682, 5.573], [11.229, 1.158, 10.657], [7.065, 3.812, 10.192], [7.845, 3.775, 2.941], [10.422, 10.625, 6.847], [1.036, 2.153, 5.393], [8.03, 0.743, 0.725], [8.452, 9.056, 9.493], [4.774, 6.495, 8.933]], "N": [[2.293, 0.957, 10.429], [5.086, 3.432, 2.829], [8.295, 4.678, 6.727], [0.991, 3.145, 9.288], [2.847, 1.462, 7.643], [6.072, 7.657, 0.809], [1.141, 1.963, 1.214], [0.452, 7.164, 6.718], [3.847, 7.738, 11.153], [3.733, 3.321, 9.48], [4.143, 10.622, 3.034], [0.997, 10.936, 7.305], [6.043, 3.138, 5.521], [2.306, 5.252, 11.101], [5.169, 10.296, 0.45], [10.951, 9.514, 1.868], [9.27, 8.185, 11.613], [5.059, 5.141, 11.331], [8.394, 9.825, 2.004], [11.358, 4.725, 11.163], [10.803, 6.734, 1.831], [1.161, 7.872, 0.466], [6.726, 8.376, 4.478], [0.678, 5.882, 8.891], [10.147, 2.748, 1.166], [3.727, 2.782, 0.415]], "O": [[4.677, 1.222, 4.311], [11.195, 8.391, 9.136], [0.126, 3.617, 3.231], [5.297, 10.78, 5.441], [3.602, 10.483, 7.809], [11.28, 1.147, 3.086], [3.5, 6.455, 1.456], [8.361, 6.252, 3.649], [9.634, 0.736, 8.531], [6.615, 2.89, 0.724], [7.273, 6.889, 8.27], [8.589, 1.281, 3.378], [9.746, 10.85, 11.43], [0.704, 4.439, 6.403], [3.361, 3.386, 4.955], [2.946, 5.724, 7.141], [5.34, 0.91, 1.591], [2.762, 11.503, 5.35], [9.86, 6.36, 8.196], [8.813, 5.023, 0.307], [10.048, 10.944, 4.119], [7.589, 2.226, 7.593], [9.449, 3.049, 10.379], [1.003, 8.186, 3.34], [2.969, 0.103, 0.972], [7.259, 1.022, 9.935], [9.558, 8.484, 4.178], [7.45, 11.282, 7.755], [8.698, 7.333, 6.137], [5.848, 9.033, 9.938], [5.844, 4.303, 7.865], [10.213, 1.311, 5.543]], "Si": [[4.21, 11.461, 4.507], [3.716, 4.122, 10.99], [9.702, 9.685, 3.093], [0.897, 4.621, 10.123], [2.537, 11.594, 7.148], [0.147, 7.973, 1.948], [9.992, 3.899, 11.69], [8.022, 0.853, 8.525], [8.164, 7.588, 4.586], [5.179, 2.574, 1.39], [4.409, 11.335, 1.51], [6.955, 3.677, 6.836], [11.376, 7.069, 8.198], [11.551, 2.513, 2.058], [2.397, 2.187, 9.216], [4.817, 2.877, 4.375], [9.597, 9.601, 0.672], [2.454, 1.54, 0.255], [2.492, 6.895, 0.12], [5.24, 8.817, 11.438], [4.852, 6.535, 0.436], [9.982, 0.835, 4.024], [1.305, 5.706, 7.234], [8.421, 6.23, 7.335]], "Y": [[11.066, 6.89, 11.257], [8.533, 6.837, 1.414], [6.145, 9.23, 2.597], [3.908, 3.593, 7.144]]}}, "run_times": ["melt and quench on the learned potential PET-MAD-S 1.6 (with VASP's single points, to correct its pressure), 6 runs (99 to 103 atoms): 7,947 to 8,556 s each on 4 vCPUs (AMD EPYC).", "r²SCAN+rVV10 relaxation in VASP, 6 runs (99 to 103 atoms): 423 to 2,513 s each on 16 vCPUs (AMD EPYC, Intel Xeon).", "r²SCAN response to a field in VASP, 4 runs (99 to 103 atoms): 1,524 to 5,309 s each on 16 vCPUs (AMD EPYC).", "r²SCAN+rVV10 force constants in VASP, 4 runs (99 to 103 atoms): 535 to 720 s each on 16 vCPUs (AMD EPYC, Intel Xeon).", "r²SCAN+rVV10 elastic constants in VASP, 5 runs (99 to 103 atoms): 842 to 1,217 s each on 16 vCPUs (AMD EPYC, Intel Xeon).", "HSE06 levels in VASP, 4 runs (99 to 103 atoms): 263 to 359 s each on 16 vCPUs (AMD EPYC).", "r²SCAN optical spectrum in VASP, 4 runs (99 to 103 atoms): 824 to 1,383 s each on 16 vCPUs (AMD EPYC).", "r²SCAN+rVV10 elastic constants in VASP, with no result: 1,148 s on 16 vCPUs (AMD EPYC)."]}